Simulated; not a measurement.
{"formula": "Li2SrTa2O7", "space_group": "Cmcm", "property": "large polarons", "method": {"name": "r²SCAN, by Fröhlich's model and Feynman's solution of it, from the band masses, the Born charges and the vibrations at Γ", "program": "dft", "known_error": "In our tests on six simple semiconductors and halides, the electrons' coupling lay within 20% of the value that follows from measurements in five (listed by Devreese, arXiv:cond-mat/0004497) and was half of it in CuCl (whose measured phonon we took from memory), and holes, edges of d or f bands and compounds of Pb, Bi or Po weren't tested."}, "notes": ["Spin–orbit coupling is left out. Where an edge is made of the levels of Ta, other than s levels, it can change that carrier's mass severalfold, and the other values change with the mass.", "Masses are in electron masses, at the polar phonons' energy from each band edge, and α is the Fröhlich coupling. The model leaves out short-range forces, which can trap a carrier whatever its α.", "Here k is in the reciprocal vectors of the cell that is given.", "The remaining notes are on the crystal's structure and ground state.", "The gap in r²SCAN is typically 20 to 30% too narrow, by our tests."], "structure": {"cell": {"a": 18.1, "b": 5.586, "c": 5.576}, "sites": [["Li", "8e", 0.24, 0, 0], ["Sr", "4c", 0, 0.2449, 0.25], ["Ta", "8g", 0.1155, 0.7463, 0.25], ["O", "4c", 0, 0.7911, 0.25], ["O", "8e", 0.115, 0, 0], ["O", "8e", 0.4044, 0, 0], ["O", "8g", 0.2182, 0.7202, 0.25]], "relaxed_in": "r²SCAN", "starting_structure": "a calculated one from the Materials Project"}, "values": {"electron_frohlich_coupling": 2.51, "electron_polaron_binding_meV": 200, "electron_polaron_mass_m_e": null, "hole_frohlich_coupling": null, "hole_polaron_binding_meV": null, "hole_polaron_mass_m_e": null, "mean_longitudinal_polar_phonon_meV": 77}, "ground_state": {"method": "r²SCAN", "program": "dft", "energy_above_hull_meV_per_atom": 0, "magnetic_order": "none"}, "notes_on_the_results": {"notes": ["ε∞ is 4.23 and ε₀ is 48.3, and 1/ε∞ − 1/ε₀, as a mean over directions, is 0.214. The longitudinal polar modes that screen most lie between 46 and 104 meV.", "Electrons, at Γ: the conductivity mass is 0.50, and α uses ⟨√m⟩² = 0.76. Summed over the polar modes, α is 2.51, and with a mean phonon of 77 meV the length √(ħ/2mω) is 8.1 Å. The polaron is bound by 200 meV, and its mass is 1.1. With the band's anisotropy, the coupling adds to the polaron's mass, to first order, as α = 3.66 would in a round band. By direction and band, the masses run from about 0.32 to 140 or more, so one mass stands for them only roughly. The conductivity mass and the polaron's mass are unsure, since they depend on how the band is interpolated and averaged between the calculated directions. So the polaron's mass counts as no value.", "Holes, at the zone-boundary point k = (1, 0, 0): the conductivity mass is 4.1, and α uses ⟨√m⟩² = 2.9. Summed over the polar modes, α is 4.90, and with a mean phonon of 78 meV the length √(ħ/2mω) is 4.1 Å. The polaron is bound by 409 meV, and its mass is 17. With the band's anisotropy, the coupling adds to the polaron's mass, to first order, as α = 5.45 would in a round band. By direction and band, the masses run from about 1.4 to 8.1 or more, so one mass stands for them only roughly. So heavy a carrier, with so short a length, may really be a small polaron, which this model doesn't describe. Many carriers would lie further from the edge than the band was followed, so the conductivity mass and the polaron's mass are rough. The band is no ellipsoid, and by a rough estimate its warping could change the polaron's mass by over a fifth. None of these numbers for the holes counts as a value, since in some directions their band turns back short of the energy at which its mass is fitted, so that the fitted masses jump from one direction to the next, and since in r²SCAN another valley at Γ, or a flat stretch of the band, lies within 0.05 eV of their edge, and the model leaves that out.", "Each band within 0.12 eV of an edge is calculated out to 0.4 Å⁻¹ from it, and interpolated smoothly between the calculated directions. The conductivity mass is from the carriers' mean squared speed in those bands, by Boltzmann's weights. Their kT is set to two fifths of the phonons' energy, so that a parabolic band's current would be carried at that energy.", "For the coupling and the range of masses, a band is taken as a parabola in each direction, which understates α and the polaron's mass where it flattens further out. Where it doesn't reach the phonons' energy, the parabola is fitted where it comes nearest to that, and is rough. In the coupling, a split-off band counts by its Boltzmann factor at 300 K, or is left out if it's over 0.04 eV away and flat in some direction. A polaron's mass is the conductivity mass times the factor that Feynman's whole solution gives for the ellipsoid that best fits its band."]}, "run_times": {"this_property": ["r²SCAN DFPT Γ-point phonons, permittivity and Born charges with their ground state (24 atoms, 75 k-points, further k-points of its own for the field's response): 67 s on 16 vCPUs (AMD EPYC).", "r²SCAN single point with band energies, 2 runs (24 atoms, 36 k-points, bands at 56 k-points): 9 to 42 s each on 16 vCPUs.", "r²SCAN single point with band energies, 3 runs (24 atoms, 36 k-points): from 12 s (bands at 10 k-points) to 14 s (bands at 14 k-points) on 4 vCPUs (AMD EPYC), summing to 39 s.", "r²SCAN single point with band energies (24 atoms, 36 k-points, bands at 169 k-points): 2.4 min on 4 vCPUs (Intel Xeon).", "Together these used 44 vCPU-minutes."]}}